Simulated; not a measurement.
{"formula": "LaV3O9", "space_group": "C222_1", "property": "Seebeck coefficient against doping and temperature", "of": {"carriers": "holes"}, "method": {"name": "Boltzmann equation at a constant relaxation time, on HSE06's bands with spin–orbit coupling, as our own script fitted them to its levels and r²SCAN's", "program": "The DFT code and BoltzTraP2 26.3.1", "known_error": "In our only tests with gaps over 1 eV in r²SCAN, on three oxides and TiCoSb, whose gaps reach 2.2 eV, it fell short of all 14 measured coefficients, typically by a third."}, "notes": ["BoltzTraP2 interpolated the bands from 73 k-points that symmetry leaves distinct, and misses further points near the edges by about 2 meV.", "Each mass is that of one parabolic band with as many holes and the same conductivity or Seebeck coefficient.", "While one sign of carrier conducts, the coefficient depends on how the relaxation time changes with energy, and not on its length. The second set of values has scattering in proportion to the density of states, which in doped crystals missed measurements by more, nearly always falling short, and sometimes had the wrong sign.", "The highest power factor is sought among the dopings of 10¹⁷ to 10²¹ per cm³ that give the coefficient the carriers' own sign, and leave the Fermi level within 0.5 eV of the gap.", "Doping only moves the Fermi level in the static crystal's bands, which is crude at 10²¹ per cm³. Phonon drag and polarons are left out, and whether the crystal can be so doped or so heated isn't calculated.", "The remaining notes are on the crystal's structure and ground state.", "In our tests on thirteen oxides of pentavalent V, the gap in r²SCAN was from 13% narrower than the measured one to 30% wider, and more often wider."], "caution": "Some of these results are doubtful; see the notes after them.", "structure": {"cell": {"a": 9.054, "b": 11.967, "c": 7.758}, "sites": [["La", "4a", 0.1125, 0, 0], ["V", "4a", 0.7482, 0, 0], ["V", "8c", 0.02, 0.3226, 0.4645], ["O", "4b", 0, 0.3672, 0.25], ["O", "8c", 0.0053, 0.186, 0.4776], ["O", "8c", 0.1349, 0.3883, 0.9361], ["O", "8c", 0.1414, 0.0221, 0.6696], ["O", "8c", 0.1799, 0.3704, 0.537]], "relaxed_in": "r²SCAN", "starting_structure": "a calculated one from the Alexandria database"}, "values": {"net_doping_per_cm3": [1e+18, 1e+19, 1e+20, 1e+21], "seebeck_coefficient_microvolt_per_K": {"300 K": [706, 508, 311, 124], "600 K": [760, 562, 363, 163], "900 K": [781, 583, 384, 182]}, "seebeck_coefficient_with_scattering_by_density_of_states_microvolt_per_K": {"300 K": [657, 459, 268, 106], "600 K": [735, 536, 339, 143], "900 K": [762, 564, 365, 164]}, "seebeck_coefficient_by_axis_microvolt_per_K": {"a": {"300 K": [706, 508, 311, 121], "600 K": [756, 558, 359, 158], "900 K": [774, 576, 377, 173]}, "b": {"300 K": [710, 512, 315, 128], "600 K": [766, 568, 369, 169], "900 K": [788, 589, 390, 189]}, "c": {"300 K": [619, 421, 225, 53], "600 K": [714, 517, 321, 148], "900 K": [847, 649, 455, 292]}}, "conductivity_over_relaxation_time_1e18_per_ohm_m_s": {"300 K": [0.0086, 0.086, 0.85, 8.0], "600 K": [0.0072, 0.072, 0.72, 6.7], "900 K": [0.0058, 0.058, 0.57, 5.3]}, "conductivity_over_relaxation_time_by_axis_1e18_per_ohm_m_s": {"a": {"300 K": [0.014, 0.14, 1.4, 13], "600 K": [0.012, 0.12, 1.2, 11], "900 K": [0.0092, 0.092, 0.92, 8.3]}, "b": {"300 K": [0.011, 0.11, 1.1, 11], "600 K": [0.0097, 0.097, 0.96, 9.1], "900 K": [0.008, 0.08, 0.79, 7.4]}, "c": {"300 K": [0.0004, 0.004, 0.036, 0.17], "600 K": [0.00019, 0.0019, 0.018, 0.13], "900 K": [0.00015, 0.0015, 0.015, 0.14]}}, "fermi_level_below_the_valence_band_top_eV": {"300 K": [-0.15, -0.09, -0.03, 0.06], "600 K": [-0.35, -0.23, -0.11, 0.03], "900 K": [-0.57, -0.39, -0.21, -0.02]}, "conductivity_mass_in_electron_masses": {"300 K": [3.3, 3.3, 3.3, 3.5], "600 K": [3.9, 3.9, 3.9, 4.2], "900 K": [4.9, 4.9, 4.9, 5.4]}, "seebeck_mass_in_electron_masses": {"300 K": [5.2, 5.2, 5.2, 4.7], "600 K": [4.0, 3.9, 3.9, 3.4], "900 K": [3.1, 3.1, 3.1, 2.7]}, "highest_power_factor_over_relaxation_time_1e10_W_per_m_K2_s": {"300 K": 13, "600 K": 18, "900 K": 18}, "doping_at_that_power_factor_per_cm3": {"300 K": 6e+20, "600 K": 8e+20, "900 K": 9e+20}, "seebeck_coefficient_at_that_power_factor_microvolt_per_K": {"300 K": 166, "600 K": 186, "900 K": 195}, "gap_of_these_bands_eV": 4.12}, "ground_state": {"method": "r²SCAN", "program": "dft", "energy_above_hull_meV_per_atom": 34, "magnetic_order": "none"}, "notes_on_the_results": {"notes": ["The bands are r²SCAN's, corrected by a fit to HSE06's own levels at 38 k-points. Near the edges the fit misses a point that is left out of it by about 2 meV, on average.", "The bands have a gap of 4.12 eV, against a gap of 2.96 eV in r²SCAN with spin–orbit coupling. HSE06 places f bands only roughly, so these results would be unreliable if the narrow f bands of La lay near a band edge, which this calculation doesn't tell.", "Within 0.3 eV of their top, the valence bands have maxima at Γ (one valley) and at the zone-boundary point k = (0, 0, 0.5) (one valley, 0.03 eV lower). Here k is in the reciprocal axes of the conventional cell. Valleys with a barrier of under 15 meV between them count as one.", "The values without an axis are for grains of all orientations side by side. It can conduct under 5% as well along c as it does at best, so the coefficient there is of little use.", "The remaining notes are on the crystal's structure and ground state.", "Another structure of this formula, one from the Materials Project in space group P2_1/m, lies 19 meV per atom below the crystal."]}, "run_times": {"this_property": ["r²SCAN+SOC single point with band energies, 4 runs (26 atoms, 3×3×3 k-mesh): from 26 s (bands at 21 k-points) to 66 s (bands at 68 k-points) on 16 vCPUs, summing to 2.7 min.", "Gaussian-process model of a hybrid's correction to the bands, 3 runs: 1 to 2 s each on 4 vCPUs (Intel Xeon), summing to 5 s.", "HSE06+SOC single point with band energies, 5 runs (26 atoms, 3×3×3 k-mesh, bands at 6 k-points, light settings): 5.0 to 8.6 min each on 16 vCPUs (AMD EPYC), summing to 34 min.", "BoltzTraP2, band interpolation and Boltzmann transport (26 atoms, 46 bands, 73 irreducible k-points): 7 s on 4 vCPUs (Intel Xeon).", "BoltzTraP2, band interpolation and search for valleys (26 atoms, 46 bands, 73 irreducible k-points): 2 s on 4 vCPUs (Intel Xeon).", "Together these used 9.8 vCPU-hours."]}}